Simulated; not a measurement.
{"step": "HCOOH* → HCOO* + H*", "covered_by": "CO*, 10 in the cell, or 9.9 a nm²", "face": "Rh(111)", "about": "Part of a network of reactions for the thermal atomic layer deposition of Rh on itself. The slab was cut from the crystal at rev-vdW-DF2's lattice (a = 3.811 Å), and is 6.6 Å thick, with its lowest 50% of atoms held. In rev-vdW-DF2's tests of this slab with Cl, CO and an adatom, a finer k-mesh than the energies' moved an energy of adsorption by up to 0.01 eV (0.6%), a wider cell (where the site was the same) by 0.04 eV (2.1%), and more held layers by 0.06 eV (3.0%), where the percentages are of those energies' mean size. The clean slab has no moment in rev-vdW-DF2, but r²SCAN+rVV10 has a magnetic state that is 3 meV an atom lower, which isn't used.", "method": "Plane-wave PAW DFT in our DFT code. rev-vdW-DF2 made the structures and vibrations, from starts that learned potentials proposed, and r²SCAN+rVV10, optB88-vdW and RPBE are single points on those structures. optB88-vdW is close kin to rev-vdW-DF2, so their agreement shows little. RPBE has no dispersion, so it binds large fragments too weakly, to the slab and to each other. A star marks what is adsorbed. Energies are electronic, with no zero-point energy unless they say so. PET-MAD ran with D3 dispersion. The slab is Rh64, with its lowest 32 atoms held, in a cell of 1.01 nm² by 25 Å, with a dipole correction. Its k-mesh is 2×2 shifted for structures and 3×3 shifted for energies, which are extrapolated from a Gaussian smearing of 0.2 eV. Each energy had a search for lower electronic states. rev-vdW-DF2's also tested for a magnet, and the other methods have spin only where it found one. In a bond or a structure the slab's atoms are marked (s) and the layer's (l), and z is from the slab's highest atom under the layer alone. Atoms count as bonded within 1.22 times the sum of their covalent radii plus 0.1 Å, and hollows of different stacking aren't told apart. Wavenumbers are with the slab held still, so by the reduced mass the stretch of a bond to one of its atoms is too low, by up to about half where that atom is much the lighter. The layer is held still too, so the stretch of a heavy atom's bond to one of its light atoms can be several times too low. The layer's copies are spectators, and whatever the equation names is added to them. Every structure has that same count, which stay whole on the slab but are arranged anew, and its energy is taken against the layer alone, as its own search arranged it, which needn't be the lowest way. What is added can squeeze the spectators into the rest of a small cell, which can cost more than on a wide face at this coverage. Only a metal atom that is added, bare or in a complex, may bond to spectators, and not if one of its ligands is their like. Any other bond to one counts as another species, and so as another step. Whether such a layer would form, or last at a process's temperature, isn't tested here. Each reactant and product is at its lowest found, in a cell of its own with the whole layer.", "the_layer_alone_in_rev-vdW-DF2": {"copies_by_their_bonds": {"C to 3 Rh": 6, "C to 2 Rh": 2, "C to 1 Rh": 2}}, "search": "The learned potential PET-MAD began 18 scans and 40 guesses with the bonds half made, tried tops in 112 further arrangements of the spectators, and refined the lowest. DFT tried 3 of its lowest paths, and a lower one may exist. Moves between sites, of the spectators too, are taken to be faster than the step.", "known_errors": ["Against 15 barriers of small molecules on Ru, Rh, Ir and NiAl, derived from measurements (three are those of functionals that match molecular beams, one of them RPBE), the mean absolute error was 0.41 eV (46% of the mean size) in rev-vdW-DF2, 0.50 (55%) in r²SCAN+rVV10, 0.35 (39%) in optB88-vdW and 0.16 (18%) in RPBE. On average rev-vdW-DF2 put the 7 from the gas 0.56 eV (77%) too low, the 5 splittings on the surface 0.29 eV (31%) too low and the 3 recombinations 0.28 eV (22%) too high. In rev-vdW-DF2, 29 differences between them of over 0.2 eV (0.87 on average) were 58% off, and 86% had the right sign. So rev-vdW-DF2 missed our pass mark (0.2 eV and 25%, with differences under 50% off and 85% right in sign). RPBE met it. Trends between faces are barely tested. No measured case had a halogen, a precursor or a large ligand, or was on Mo or a silicide.", "That check is of clean faces. Among spectators only two values were checked, water's binding among O on Ru and CO's barrier to burning among O on Rh (with 0.44 of a layer, against the measured 0.5), and the mean absolute error was 0.18 eV (20% of the mean size) in rev-vdW-DF2, 0.33 (37%) in r²SCAN+rVV10, 0.18 (21%) in optB88-vdW and 0.27 (30%) in RPBE. These are too few for a pass.", "A lower arrangement may exist. A fragment that is no step's reactant has seldom had such a start.", "Of 161 random states and tops on covered faces, a search twice as long from another seed found one lower by over 0.1 eV for 29 (18%), by 1.12 eV at most, and only a higher one for 25. It found one for 1 of the 2 that had none.", "In 14 random cases with no spin in the narrower cells, VASP's r²SCAN+rVV10 gave the saddles' heights over their two ends within 0.008 eV of this program's on average (1.0% of their mean size), and 0.04 eV at worst."], "outcome": "The top is a saddle that was converged on DFT's forces, with a negative curvature along its mode. DFT relaxations from its two sides gave the structures before and after it. Those could stop at 0.05 eV/Å, so either may be a shelf and no true minimum.", "top_above_the_reactants_eV": {"covered": {"rev-vdW-DF2": 0.97, "r²SCAN+rVV10": 1.01, "optB88-vdW": 0.98, "RPBE": 1.18, "range": "0.21 eV, 20% of their mean size (0.04 eV without RPBE)"}}, "top_above_the_free_molecule_eV": {"covered": {"rev-vdW-DF2": 0.09, "r²SCAN+rVV10": -0.16, "optB88-vdW": 0.0, "RPBE": 1.41, "range": "1.57 eV, 378% of their mean size (0.25 eV without RPBE)", "signs": "differ"}, "clean": {"rev-vdW-DF2": -0.34, "r²SCAN+rVV10": -0.53, "optB88-vdW": -0.36, "RPBE": 0.38}}, "top_above_the_products_eV": {"covered": {"rev-vdW-DF2": 0.63, "r²SCAN+rVV10": 0.87, "optB88-vdW": 0.69, "RPBE": 0.54, "range": "0.33 eV, 48% of their mean size (0.24 eV without RPBE)"}, "clean": {"rev-vdW-DF2": 1.02, "r²SCAN+rVV10": 1.19, "optB88-vdW": 1.02, "RPBE": 0.88}}, "reaction_energy_eV": {"covered": {"rev-vdW-DF2": 0.35, "r²SCAN+rVV10": 0.15, "optB88-vdW": 0.29, "RPBE": 0.64, "range": "0.49 eV, 137% of their mean size (0.20 eV without RPBE)", "signs": "agree"}}, "rise_of_the_top_from_the_clean_face_eV": {"rev-vdW-DF2": 0.43, "r²SCAN+rVV10": 0.37, "optB88-vdW": 0.36, "RPBE": 1.04, "range": "0.68 eV, 124% of their mean size (0.07 eV without RPBE)", "signs": "agree"}, "rates": {"about": "By transition-state theory, at kT/h over the highest in free energy of the top and the two sides, with no tunnelling, diffusion or count of equivalent paths. Where two fragments meet, a constant is per site, and is to be multiplied by both coverages. The adsorbate's atoms vibrate harmonically on a rigid slab, with imaginary modes and those under 50 cm⁻¹ raised to that, which understates the entropy of what is loosely bound. They leave out the layer's own vibrations and the entropy of its arrangements.", "°C": [200, 300, 400], "forward": {"rev-vdW-DF2_zero_point_change_to_the_top_eV": -0.23, "rev-vdW-DF2_prefactor_over_the_top_at_300_°C_per_s": "2.4e+12", "log10_rate_constant_per_s": {"rev-vdW-DF2": [4.5, 5.9, 6.9], "r²SCAN+rVV10": [4.0, 5.5, 6.6], "optB88-vdW": [4.4, 5.9, 6.9], "RPBE": [2.3, 4.1, 5.4], "range": [2.2, 1.8, 1.5], "range_without_RPBE": [0.5, 0.4, 0.3]}}, "backward": {"rev-vdW-DF2_zero_point_change_to_the_top_eV": -0.09, "rev-vdW-DF2_prefactor_over_the_top_at_300_°C_per_s": "3.0e+13", "log10_rate_constant_per_s": {"rev-vdW-DF2": [7.7, 8.8, 9.5], "r²SCAN+rVV10": [5.1, 6.6, 7.7], "optB88-vdW": [7.0, 8.2, 9.1], "RPBE": [8.6, 9.5, 10.2], "range": [3.5, 2.9, 2.5], "range_without_RPBE": [2.6, 2.2, 1.8]}}, "from_the_gas": {"about": "Of an ideal gas that is trapped at every collision, and then either leaves or takes this step, on 15 sites a nm². It assumes a free way to where the path begins, which may be a ready hole in the layer, so the real chance may be orders of magnitude lower.", "collisions_per_site_and_s_at_10_Pa": [12000.0, 11000.0, 10000.0], "log10_chance_per_collision_if_the_way_in_is_free": {"rev-vdW-DF2": [-3.8, -3.8, -3.7], "r²SCAN+rVV10": [-1.2, -1.6, -1.9], "optB88-vdW": [-2.9, -3.0, -3.1], "RPBE": [-17.9, -15.4, -13.6], "range": [16.7, 13.8, 11.7], "range_without_RPBE": [2.6, 2.2, 1.8]}}}, "in_rev-vdW-DF2": {"apart": {"HCOOH*": "O to 1 Rh", "H*": "H to 3 Rh", "HCOO*": "O to 1 Rh (×2)"}, "along_the_path": {"before": {"eV_against_the_top_on_the_structures_mesh": -0.75, "parting_O4–H5_Å": 1.0, "bonded": "O to 1 Rh"}, "top": {"eV_against_the_top_on_the_structures_mesh": 0.0, "parting_O4–H5_Å": 1.7, "bonded": "O to 1 Rh; H to 2 Rh"}, "after": {"eV_against_the_top_on_the_structures_mesh": -0.07, "parting_O4–H5_Å": 2.02, "bonded": "O to 1 Rh; H to 3 Rh"}}, "at_the_top": {"bonds_to_the_slab_Å": {"O1–Rh(s)": [2.05], "H5–Rh(s)": [1.85, 1.85]}, "own_bonds_Å": {"O1–C2": 1.29, "C2–H3": 1.11, "C2–O4": 1.24}, "bader_charge_e": -0.38, "bader_charges_e": {"O1": -1.05, "C2": 1.58, "H3": 0.11, "O4": -1.06, "H5": 0.03}, "work_function_eV": {"the_layer_alone": 7.07, "with_it": 6.75}, "wavenumbers_cm-1": "634i 88 149 161 190 311 351 654 715 893 963 1229 1302 1515 2904", "to_the_nearest_spectators_Å": ["C2–O(l) 2.83", "C2–O(l) 2.83", "O1–C(l) 3.10"], "structure_Å": "O1 0.00 0.00 1.92; C2 -0.83 0.48 2.78; H3 -0.50 0.29 3.82; O4 -1.90 1.10 2.61; H5 -2.39 1.38 1.00; Rh(s) 0.01 -0.01 -0.13; Rh(s) -2.64 -0.04 -0.15; Rh(s) -1.29 2.31 -0.15; O(l) -2.66 -1.65 2.48; O(l) 0.10 3.13 2.48; C(l) 2.68 1.47 1.36"}}, "notes": ["In RPBE the reactant lies above the free molecule at this structure, so barriers and rates from that state mean little there."], "doubts": ["The barrier to getting through the layer from the gas has no estimate here, and may be what limits this step."], "run_times": ["a search for a fragment's layers with the learned potential PET-MAD (104 atoms): 1,546 s on 16 vCPUs (AMD EPYC).", "anneals by molecular dynamics, and relaxations with a learned potential, and not DFT (84 atoms): 80 s on one shared H100.", "relaxations with a learned potential, and not DFT (84 atoms): 2 s on one shared H100.", "rev-vdW-DF2 relaxation of a slab in our DFT code, 4 runs (84 atoms): 51 to 101 s each on 16 vCPUs (AMD EPYC).", "rev-vdW-DF2 single point on a slab in our DFT code, with a search for lower electronic states, 3 runs (84 to 89 atoms): 80 to 738 s each on 16 vCPUs (AMD EPYC, Intel Xeon).", "a search for a fragment's poses with the learned potential PET-MAD (69 atoms): 564 s on 16 vCPUs (AMD EPYC).", "a search for a step's saddles with the learned potential PET-MAD, 2 runs (69 to 89 atoms): 804 to 1,430 s each on 16 vCPUs (AMD EPYC).", "a search for a fragment's poses among spectators with the learned potential PET-MAD (89 atoms): 577 s on 16 vCPUs (Intel Xeon).", "rev-vdW-DF2 search for a saddle and its ends in our DFT code, with the learned potential PET-MAD choosing the steps (89 atoms): 1,503 s on 16 vCPUs (Intel Xeon).", "r²SCAN+rVV10 single point on a slab in our DFT code, with a search for lower electronic states, 2 runs (84 to 89 atoms): 171 to 549 s each on 16 vCPUs (AMD EPYC, Intel Xeon).", "optB88-vdW single point on a slab in our DFT code, with a search for lower electronic states, 2 runs (84 to 89 atoms): 47 to 48 s each on 16 vCPUs (AMD EPYC).", "RPBE single point on a slab in our DFT code, with a search for lower electronic states, 2 runs (84 to 89 atoms): 43 to 57 s each on 16 vCPUs (AMD EPYC).", "rev-vdW-DF2 force constants of an adsorbate by finite differences in our DFT code (89 atoms): 719 s on 16 vCPUs (Intel Xeon)."]}